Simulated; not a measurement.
{"formula": "FeNi5P", "space_group": "P4/mmm", "property": "magnetic moments under pressure", "method": {"name": "r²SCAN, from cells of slightly less and more volume with the shape and atoms relaxed, at 0 K", "program": "dft", "known_error": "In our tests of r²SCAN on three strongly magnetic metals, the net moment's fall with pressure was within 12% of the measured one in two of them, but three times too small in YFe₂, and in 29 crystals whose d ln m/d ln V was 1 or more, another meta-GGA found no magnetic order in half, and typically differed by a factor of two in the rest."}, "notes": ["The remaining notes are on the crystal's structure and ground state.", "r²SCAN puts the magnetic metals Cr, Fe and Co too low in energy beside many of their compounds, so one that has been made can seem unstable, most of all where that element is among its competing phases.", "r²SCAN can give a metal moments that are too large, or that the real one lacks, and can choose the wrong order."], "structure": {"cell": {"a": 3.566, "c": 6.169}, "sites": [["Fe", "1a", 0, 0, 0], ["Ni", "1c", 0.5, 0.5, 0], ["Ni", "4i", 0, 0.5, 0.2849], ["P", "1d", 0.5, 0.5, 0.5]], "relaxed_in": "r²SCAN", "starting_structure": "a calculated one from the Alexandria database"}, "values": {"log_moment_slope_with_log_volume": 0.59, "hydrostatic_bulk_modulus_GPa": 207}, "ground_state": {"method": "r²SCAN", "program": "dft", "energy_above_hull_meV_per_atom": 10, "magnetic_order": "antiferromagnetic"}, "notes_on_the_results": {"notes": ["With 2% less and more volume (steps of 0.02 in ln V), and the shape and atoms relaxed, in the same magnetic order, the pressure changes by +4.34 and −3.95 GPa, which is a bulk modulus of 207 GPa. Each 1% of volume changes a by 0.34% and c by 0.32%.", "The integral of the spin density's size, which is 0.88 μB per atom, changes by −1.18% when squeezed and by +1.20% when stretched, so d ln m/d ln V is 0.59."]}, "run_times": {"this_property": ["r²SCAN relaxation in a fixed cell, 5 runs (14 atoms, 588 k-points, spin-polarised): from 17 s (1 step) to 27 s (3 steps) on 16 vCPUs (AMD EPYC), summing to 1.7 min."]}}